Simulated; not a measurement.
{"formula": "Li2C5O5·2H2O", "space_group": "C2/c", "property": "electronic permittivity and Born charges", "method": {"name": "HSE06 perturbation theory, with the ions held, on the structure from r²SCAN+rVV10", "program": "dft", "known_error": "In our tests of HSE06 on 19 crystals without moments, the electronic permittivity was typically 2% from the measured one, and at worst 35% too low, but no tested crystal was molecular or hydrogen-bonded."}, "notes": ["The indices and the reflectance, at normal incidence, hold well below the gap and above the vibrations, and the polarisability is by Clausius and Mossotti's relation. A single permittivity is a mean over directions, and the single index and the reflectance follow from the mean electronic permittivity. The principal indices are listed lowest first, and the birefringence is their spread.", "Tensors have x along a and y in the plane of a and b, and a Born tensor is that of the atom at its site's listed position, with a row for each direction of the field. An element's sites are numbered in the structure's order.", "The structure's stability wasn't tested in HSE06.", "The remaining notes are on the crystal's structure and ground state.", "The gap in r²SCAN+rVV10 is typically 20 to 30% too narrow, by our tests."], "structure": {"cell": {"a": 14.863, "b": 7.564, "c": 6.38, "beta": 105.79}, "sites": [["Li", "8f", 0.112, 0.0584, 0.3128], ["H", "8f", 0.1983, 0.1389, 0.6865], ["H", "8f", 0.2435, 0.0388, 0.1328], ["C", "4e", 0, 0.7395, 0.25], ["C", "8f", 0.0513, 0.441, 0.275], ["C", "8f", 0.0827, 0.374, 0.791], ["O", "4e", 0, 0.9056, 0.25], ["O", "8f", 0.1024, 0.3091, 0.2988], ["O", "8f", 0.1654, 0.3239, 0.8317], ["O", "8f", 0.1835, 0.0242, 0.6151]], "relaxed_in": "r²SCAN+rVV10", "starting_structure": "a measured one from the Crystallography Open Database"}, "values": {"electronic_permittivity": 2.9, "refractive_index": 1.7, "principal_refractive_indices": [1.476, 1.8, 1.815], "birefringence": 0.34, "reflectance_below_the_gap": 0.068, "electronic_polarisability_Å3_per_formula_unit": 16.0, "electronic_permittivity_tensor": [[3.22, 0, 0.15], [0, 3.3, 0], [0.15, 0, 2.2]], "born_charges_e": [{"site": "Li", "mean": 1.22, "tensor": [[0.95, -0.19, 0], [0.18, 1.73, 0.07], [0.01, -0.03, 0.98]]}, {"site": "H1", "mean": 0.66, "tensor": [[0.64, -0.59, -0.22], [-0.4, 0.88, 0.19], [-0.07, 0.1, 0.46]]}, {"site": "H2", "mean": 0.82, "tensor": [[1.61, 0.68, 0.21], [0.29, 0.48, 0.03], [0.2, 0.11, 0.38]]}, {"site": "C1", "mean": 0.99, "tensor": [[-1.0, 0, -0.26], [0, 3.87, 0], [-0.16, 0, 0.11]]}, {"site": "C2", "mean": 0.87, "tensor": [[0.42, -1.65, -0.03], [-1.75, 1.73, -0.35], [-0.02, -0.3, 0.46]]}, {"site": "C3", "mean": 0.87, "tensor": [[2.94, -1.15, 0.62], [-1.32, -0.66, -0.3], [0.46, -0.24, 0.32]]}, {"site": "O1", "mean": -1.61, "tensor": [[-0.53, 0, 0.04], [0, -3.72, 0], [0, 0, -0.59]]}, {"site": "O2", "mean": -1.31, "tensor": [[-1.06, 1.05, -0.06], [0.98, -2.11, 0.21], [-0.08, 0.25, -0.74]]}, {"site": "O3", "mean": -1.54, "tensor": [[-3.13, 0.58, -0.45], [0.78, -0.83, 0.04], [-0.36, 0.03, -0.65]]}, {"site": "O4", "mean": -1.28, "tensor": [[-1.58, 0.64, 0.04], [0.33, -1.29, -0.09], [-0.05, 0.04, -0.96]]}]}, "ground_state": {"method": "r²SCAN+rVV10", "program": "dft", "energy_above_hull_meV_per_atom": 177, "magnetic_order": "none"}, "notes_on_the_results": {"notes": ["Light that passes straight through the layers has indices of 1.480 and 1.815, which differ by 0.336."]}, "run_times": {"this_property": ["HSE06 single point (36 atoms, 16 k-points): 21 s on 16 vCPUs (AMD EPYC).", "HSE06 DFPT permittivity and Born charges with their ground state (36 atoms, 16 k-points, further k-points of its own for the field's response): 89 s on 16 vCPUs (AMD EPYC).", "Together these used 29 vCPU-minutes."]}}